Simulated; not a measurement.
{"formula": "CoMnSe4", "space_group": "P2/m", "property": "relaxed structure and formation energy", "method": {"name": "r²SCAN+rVV10", "program": "dft", "known_error": "On layered crystals in our tests, it missed measured formation enthalpies by 0.08 eV per atom and volumes by 1.9% on average. Its competing phases and elements may have used any of our builds. Put on one zero, their energies agreed within 0.13 meV per atom in nine of ten, but about one magnetic run in fifty ended in another state."}, "notes": ["The hull is built from a list of measured and predicted phases of these elements, in the same method. Most of those were relaxed by a learned potential and then loosely by DFT, which in a few left the potential's cell as it was.", "In our tests the cohesive energies of 22 transition metals missed by 0.4 eV per atom on average, and a compound carries its elements' errors in proportion.", "The states at the Fermi level are averaged over about 0.1 eV.", "A label such as Se1 counts that element's sites, in the structure's order.", "Our list of phases has no other structure of this formula, so none was compared.", "Without a U, r²SCAN+rVV10 can turn an insulating sulfide or selenide with moments into a metal, as r²SCAN did GaV₄S₈ in our tests, though most such metals had no gap in HSE06 either.", "r²SCAN+rVV10 can give a metal moments that are too large, or that the real one lacks, and can choose the wrong order."], "values": {"formation_energy_eV_per_atom": -0.48, "energy_above_hull_meV_per_atom": 45, "cohesive_energy_eV_per_atom": 3.69, "band_gap_eV": 0.0, "states_at_fermi_level_per_eV_per_atom": 0.42, "unenhanced_sommerfeld_coefficient_mJ_per_K2_per_mol_of_atoms": 0.99, "density_g_per_cm3": 6.18, "volume_Å3_per_atom": 19.25, "magnetic_order": "ferromagnetic", "kind_of_order_is_decided_in_this_method": true, "net_moment_μB_per_formula_unit": 2.57, "dimensions_of_bonding": 2, "is_polar": false, "nearest_neighbours_Å": {"Co–Se": 2.37, "Mn–Se": 2.46}, "neighbours": {"Co": "6 Se (4 at 2.37 and 2 at 2.38 Å) [CoSe₆ octahedron, angles 85 to 95°]", "Mn": "6 Se at 2.46 Å [MnSe₆ octahedron, angles 85 to 95°]", "Se1": "1 Co at 2.38 Å and 2 Mn at 2.46 Å", "Se2": "2 Co at 2.37 Å and 1 Mn at 2.46 Å"}, "shortest_distances_of_other_pairs_Å": {"Co–Mn": 3.5, "Co–Co": 3.51, "Mn–Mn": 3.51}, "lowest_mixture_of_other_formulas": [{"formula": "CoSe2", "space_group": "Pnnm", "share_of_atoms": 0.5, "formation_energy_eV_per_atom": -0.363, "structure_is_from": "the Materials Project"}, {"formula": "MnSe2", "space_group": "P-3m1", "share_of_atoms": 0.5, "formation_energy_eV_per_atom": -0.685, "structure_is_by_analogy": true}], "energy_above_that_mixture_meV_per_atom": 45}, "structure": {"cell": {"a": 5.436, "b": 3.507, "c": 6.058, "beta": 90.32}, "sites": [["Co", "1a", 0, 0, 0], ["Mn", "1f", 0, 0.5, 0.5], ["Se", "2m", 0.2491, 0, 0.3247], ["Se", "2n", 0.2383, 0.5, 0.846]], "relaxed_in": "r²SCAN+rVV10", "before_relaxation": {"source": "a calculated one from the Alexandria database", "space_group": "P2/m", "cell": {"a": 5.622, "b": 3.516, "c": 6.054, "beta": 90.4}, "sites": [["Co", "1a", 0, 0, 0], ["Mn", "1f", 0, 0.5, 0.5], ["Se", "2m", 0.2444, 0, 0.3265], ["Se", "2n", 0.2332, 0.5, 0.8455]]}}, "notes_on_the_results": {"notes": ["DFT reaches this structure both by itself and after a learned potential has taken the relaxation's first steps. No distortion of lower symmetry was looked for, except any that an order of spins or orbitals brings, so the crystal may be unstable against one.", "Through its 6 Se, Co shares edges with 2 Co and 4 Mn. Through its 6 Se, Mn shares edges with 4 Co and 2 Mn.", "The strongest bonds, judged by their lengths, form layers, and the shortest contact between those is Se–Se at 3.39 Å.", "The formation energy is relative to ferromagnetic fcc Co (lower in r²SCAN+rVV10 than its usual form), antiferromagnetic δ-Mn (lower in r²SCAN+rVV10 than its usual form) and trigonal Se.", "The MnSe₂ in the mixture lies 50 meV per atom below a measured form, which is in space group Pa-3 (COD 1010097)."]}, "run_times": {"relaxation_and_ground_state": ["The learned potential PET-OMat, first guess at the structure, which DFT may not use (6 atoms): 11 s on 4 vCPUs (AMD EPYC).", "r²SCAN+rVV10 single point, 2 runs (6 atoms, spin-polarised): 13 s (72 k-points) and 13 s (80 k-points) on 4 vCPUs (AMD EPYC).", "r²SCAN+rVV10 single point, 21 runs (spin-polarised, light settings): from 8 s (6 atoms, 384 k-points) to 33 s (24 atoms, 5×5×5 k-mesh) on 16 vCPUs (AMD EPYC), summing to 5.1 min.", "r²SCAN+rVV10 relaxation, 5 runs (spin-polarised): from 12 s (6 atoms, 320 k-points, 2 steps) to 54 s (12 atoms, 360 k-points, 5 steps) on 16 vCPUs (AMD EPYC), summing to 2.2 min.", "r²SCAN+rVV10 single point with band energies (6 atoms, 720 k-points, bands at 499 k-points, spin-polarised): 24 s on 16 vCPUs (AMD EPYC).", "Together these used 2.1 vCPU-hours."]}}